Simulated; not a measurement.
{"formula": "Ba6Y3Cu6Co3O22", "space_group": "P2/m", "property": "band gap", "method": {"name": "HSE06, without phonons or spin–orbit coupling", "program": "dft", "known_error": "In our tests HSE06 and r²SCAN disagreed on which magnets are half-metals, as on Co₂MnSi and Co₂FeSi, and we have no test of one spin's gap against measurement."}, "notes": ["HSE06 exaggerates a metal's splitting of the spins, and can make a half-metal of one that really has no such gap, or no moments.", "The calculation keeps the crystal's symmetry, so it could miss a gap that needs orbitals or charges to order, or atoms to pair.", "The remaining notes are on the crystal's structure and ground state.", "r²SCAN binds monovalent Cu in oxides too weakly against divalent Cu and the metal, by about 0.1 eV for each Cu atom in our test against measurement. So it makes Cu₂O unstable against CuO and Cu, though the real one is stable.", "r²SCAN+U can choose the wrong magnetic order, or give one to a crystal that really has none."], "caution": "Some of these results are doubtful; see the notes after them.", "structure": {"cell": {"a": 11.666, "b": 3.856, "c": 12.252, "beta": 108.5}, "sites": [["Ba", "2m", 0.1115, 0, 0.3191], ["Ba", "2m", 0.2312, 0, 0.6806], ["Ba", "2m", 0.4381, 0, 0.3157], ["Y", "1a", 0, 0, 0], ["Y", "2m", 0.3316, 0, 0.9969], ["Cu", "2n", 0.1166, 0.5, 0.8512], ["Cu", "2n", 0.2138, 0.5, 0.1389], ["Cu", "2n", 0.4543, 0.5, 0.8587], ["Co", "1f", 0, 0.5, 0.5], ["Co", "2n", 0.3207, 0.5, 0.5008], ["O", "2m", 0.1264, 0, 0.8809], ["O", "2m", 0.2078, 0, 0.1232], ["O", "2m", 0.3442, 0, 0.5007], ["O", "2m", 0.4603, 0, 0.879], ["O", "2n", 0.0444, 0.5, 0.1236], ["O", "2n", 0.0524, 0.5, 0.6593], ["O", "2n", 0.1555, 0.5, 0.5006], ["O", "2n", 0.293, 0.5, 0.3468], ["O", "2n", 0.2928, 0.5, 0.8729], ["O", "2n", 0.3715, 0.5, 0.1189], ["O", "2n", 0.396, 0.5, 0.6553]], "relaxed_in": "r²SCAN+U (U = 2.3 eV on Co)", "starting_structure": "a calculated one from the Materials Project"}, "values": {"band_gap_eV": 0.0, "gap_of_one_spin_eV": 2.08, "sizes_of_the_largest_moments_within_atomic_spheres_μB": {"Co": 2.56, "Cu": 0.72, "O": 0.19}}, "ground_state": {"method": "r²SCAN+U", "program": "dft", "energy_above_hull_meV_per_atom": 27, "band_gap_eV": 0.0, "magnetic_order": "ferrimagnetic", "kind_of_order_is_decided_in_this_method": false}, "notes_on_the_results": {"notes": ["It is a half-metal in HSE06: the minority spin has a gap of 2.08 eV, with the Fermi level about 0.8 eV above the gap's lower edge.", "In r²SCAN+U it isn't a half-metal.", "HSE06's run for the gap ends with other moments than the ground state's: the net moment per formula unit goes from 8.39 to 10.00 μB and the moment on one Cu goes from 0.09 to 0.64 μB.", "The remaining notes are on the crystal's structure and ground state.", "The crystal's relaxation began in space group P-1 with 40 atoms in the primitive cell, and ended within 0.03 Å of the higher symmetry of space group P2/m.", "The magnetic order is undecided, since the lowest states are too close to rank with confidence.", "The crystal comes out as a metal with its U, which suits insulators: a U favours moments, and an order of charges or orbitals that would open a gap can be missed."]}, "run_times": {"this_property": ["HSE06 single point with band energies, 2 runs (40 atoms, 28 k-points, bands at 6 k-points, spin-polarised): 3.9 to 5.7 min each on 32 vCPUs (Intel Xeon).", "PBEsol+U single point, 8 runs (40 atoms, 6 k-points, spin-polarised): 34 to 45 s each on 4 vCPUs (Intel Xeon), summing to 5.1 min.", "PBEsol+U search for the lowest filling of the orbitals (40 atoms, 6 k-points, spin-polarised, light settings): 7.2 min on 4 vCPUs (Intel Xeon).", "Together these used 6.0 vCPU-hours."]}}